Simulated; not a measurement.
{"formula": "NaNpW2O8", "space_group": "I-4", "property": "refractive index and optical absorption", "method": {"name": "r²SCAN by independent particles, moved to HSE06's gap, without excitons, local fields, phonons or spin–orbit coupling", "program": "dft", "known_error": "We have no test on magnets, and in our tests on 54 other crystals with direct gaps over 1.2 eV, it missed the refractive index measured below the gap by 3% on average."}, "notes": ["Spin–orbit coupling, which is left out, splits a partly filled f shell, and may change the gap and this spectrum markedly.", "The onsets share the error of HSE06's gap. We have no test on such magnets, and in our tests on four magnetic dioxides of actinides HSE06 missed the measured gap by 0.3 eV on average.", "The remaining notes are on the crystal's structure and ground state.", "A partly filled 5f shell has several states in r²SCAN, and a calculation can end in one that is up to 0.1 eV per atom above the lowest, with another gap and another ranking of the magnetic orders.", "The ground state's moments on neptunium are the spins alone, without the orbital moments that spin–orbit coupling brings. The real moments on neptunium, and their order, may be quite different, or they may vanish.", "r²SCAN puts the filled 5f levels of neptunium too high and the empty ones too low, so the real gap may be much wider than r²SCAN's, as it was by 1.5 to 2 eV in our tests of three dioxides.", "With spin–orbit coupling a gap in r²SCAN is usually too narrow, so it needn't be nearer the real one than the gap without.", "r²SCAN can choose the wrong magnetic order, or give one to a crystal that really has none."], "caution": "Some of these results are doubtful; see the notes after them.", "structure": {"cell": {"a": 5.31, "c": 11.45}, "sites": [["Na", "2a", 0, 0, 0], ["Np", "2c", 0, 0.5, 0.25], ["W", "2b", 0, 0, 0.5], ["W", "2d", 0, 0.5, 0.75], ["O", "8g", 0.1467, 0.237, 0.4121], ["O", "8g", 0.1562, 0.7386, 0.8335]], "relaxed_in": "r²SCAN", "starting_structure": "a calculated one from the Open Quantum Materials Database"}, "values": {"refractive_index_at_long_wavelengths": 2.11, "electronic_permittivity": 4.46, "refractive_index_at_589_nm": 2.26, "refractive_index_at_589_nm_by_polarisation": {"across c": 2.29, "along c": 2.19}, "birefringence_at_long_wavelengths": 0.07, "birefringence_at_589_nm": 0.12, "abbe_number": null, "onset_of_direct_absorption_at_1_per_μm_eV": 2.49, "onset_above_band_gap_eV": 0.05, "onset_of_direct_absorption_at_10_per_μm_eV": 2.65, "direct_absorption_at_589_nm_per_μm": 0, "efficiency_of_an_ideal_solar_cell_0.5_μm_thick_by_direct_absorption_percent": 12.3}, "ground_state": {"method": "r²SCAN", "program": "dft", "energy_above_hull_meV_per_atom": 11, "magnetic_order": "antiferromagnetic"}, "notes_on_the_results": {"notes": ["Every transition is moved up by 1.15 eV, which makes the least direct gap 2.47 eV, as in HSE06. The band gap in HSE06 is 2.44 eV, and without phonons nothing is absorbed between the two.", "The transition across r²SCAN's least direct gap is weak: its Kane energy 2|p|²/m is 0.07 eV, as a mean over polarisations (0.11 across c and 0.00 along c). No transition at that point up to 3.0 eV higher has a mean Kane energy of 1 eV.", "Some polarisation reaches 1 per μm at 2.47 eV, and at 2.55 eV all of them do, a spread of 0.08 eV. By axis, it is first reached at 2.48 eV across c and 2.54 eV along c.", "Up to 9 eV, the mean ε₂, smoothed by 0.1 eV, has peaks of 2.7 at 2.8 eV, 0.72 at 4.7 eV and 6.1 at 6.7 eV.", "The mean index rises by 0.3695 from 656 to 486 nm, for an Abbe number of 3.4, which doesn't count, since the crystal absorbs at or near those wavelengths.", "Sunlight (AM1.5G) offers 7.0 mA/cm² above the band gap of 2.44 eV, of which a film 500 nm thick on a mirror, with no reflection at its front, absorbs 6.3. With only the radiative loss of a perfect absorber with that gap, a film's efficiency would be 12.3%.", "In a magnet one shift for all transitions is crude, and those within an ion's own shell, which colour many such crystals, are missing. Its magnetic order, with its orbitals, has less symmetry than the given structure, and so adds to any difference between polarisations. Domains, or warmth, would average that part out. With Np, spin–orbit coupling could lower the edge by anything from almost nothing to about 1.2 eV, and no value from this spectrum is corrected for that. If p, d or f levels of Np and W form a band edge, spin–orbit coupling mixes them, which can brighten a weak or forbidden transition, though not one that parity forbids, and can shrink the spread between polarisations. r²SCAN misplaces the f levels of Np, so the transitions from or to them are unreliable.", "The order of its spins splits polarisations that the given structure makes alike, so the spread of the onsets is unsure, and the birefringence may owe something to that order.", "The remaining notes are on the crystal's structure and ground state.", "In its magnetic order, a distortion strains the crystal by up to 0.4% and shifts atoms by up to 0.02 Å, which is averaged out in the structure that is given."]}, "run_times": {"this_property": ["HSE06 single point with band energies, 2 runs (24 atoms, 3×3×3 k-mesh, bands at 5 k-points, spin-polarised): 13 to 15 min each on 16 vCPUs (Intel Xeon).", "PBEsol+U single point, 2 runs (24 atoms, 8 k-points, spin-polarised): 20 to 61 s each on 4 vCPUs (Intel Xeon).", "PBEsol+U search for the lowest filling of the orbitals (24 atoms, 8 k-points, spin-polarised, light settings): 2.9 min on 4 vCPUs (Intel Xeon).", "r²SCAN single point with independent-particle optics, 2 runs (24 atoms, 128 k-points, spin-polarised): 1.7 min (1 k-point for the optics, 75 empty bands) and 27 min (115 empty bands, k·p interpolation between the k-points) on 16 vCPUs (Intel Xeon).", "Together these used 16 vCPU-hours."]}}